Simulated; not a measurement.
{"formula": "Pd3Cu7", "space_group": "C2/m", "property": "Bader charges", "method": {"name": "r²SCAN, with Bader's analysis of the density", "program": "our DFT code", "known_error": "In our tests on over 100 crystals, our DFT code's and VASP's mean charges of an element differed by 0.01 e in the median, and by about 0.3 e at most, in perchlorates, where our DFT code's match a calculation with all the electrons."}, "notes": ["A Bader charge is not an oxidation state: in a salt it's usually smaller, and in an alloy it also counts how the atoms share the space.", "Our own script averages the atoms' charges, and gives any maximum of the density on a bond between two like atoms of a non-metal or metalloid to those atoms.", "Electrons between the atoms, as in an electride, count as an atom's unless the density has a maximum there."], "structure": {"cell": {"a": 13.3, "b": 3.747, "c": 5.191, "beta": 103.64}, "sites": [["Pd", "2a", 0, 0, 0], ["Pd", "4i", 0.197, 0, 0.6084], ["Cu", "2c", 0, 0, 0.5], ["Cu", "4i", 0.1997, 0, 0.1011], ["Cu", "4i", 0.4001, 0, 0.194], ["Cu", "4i", 0.4019, 0, 0.6952]], "relaxed_in": "r²SCAN", "starting_structure": "a calculated one from the Alexandria database"}, "values": {"mean_charges_e": {"Pd": -0.35, "Cu": 0.15}, "mean_basin_volumes_Å3": {"Pd": 15.6, "Cu": 11.3}}, "ground_state": {"method": "r²SCAN", "program": "our DFT code", "energy_above_hull_meV_per_atom": 4, "magnetic_order": "none"}, "run_times": {"this_property": ["Our DFT code, r²SCAN single point with Bader charges (10 atoms, 768 k-points): 29 s on 16 vCPUs (AMD EPYC)."]}}